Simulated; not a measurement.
{"formula": "LaRh3Si2", "space_group": "Imma", "property": "vacancy", "of": {"defect": "La vacancy", "charge": 0}, "method": {"name": "r²SCAN supercell, relaxed in a fixed cell", "program": "our DFT code", "known_error": "In 25 pure metals the vacancy's energy was 0.3 eV from the measured one on average and up to 1.1 eV off; no alloy or metallic compound was checked, and of magnetic compounds only two oxides, whose O vacancies were 0.3 and 0.9 eV too high."}, "notes": ["It is in a supercell of 60 atoms that repeats every 9.8 Å.", "In the compound the chemical potential of La is at most its element's, and wherever it is lower, the vacancy costs less by as much."], "values": {"formation_energy_with_its_atom_put_in_its_element_eV": 3.8, "the_same_with_no_atom_moved_eV": 4.53, "element_as": "double hcp La (space group P6_3/mmc)", "change_of_net_moment_muB": 0.0}, "structure": {"cell": {"a": 7.143, "b": 9.804, "c": 5.628}, "sites": [["La", "4e", 0, 0.25, 0.7096], ["Rh", "4c", 0.25, 0.25, 0.25], ["Rh", "8f", 0.2837, 0, 0], ["Si", "8h", 0, 0.0776, 0.1975]], "relaxed_in": "r²SCAN", "starting_structure": "a calculated one from the Materials Project"}, "ground_state": {"method": "r²SCAN", "program": "our DFT code", "energy_above_hull_meV_per_atom": 0, "magnetic_order": "none"}, "notes_on_the_results": {"notes": ["Relaxing moves the nearest atoms: 12 Rh by 0.04 Å outwards on average; 6 Si by 0.09 Å inwards on average; 2 La by 0.46 Å inwards.", "A learned potential (PET-OMat) gave DFT its first guess, and found no other low minimum by pushing the atoms around this vacancy. From the undistorted crystal, DFT reached the same energy.", "The remaining notes are on the crystal's structure and ground state.", "An estimate puts this formula's other structure higher. It rests on a stored DFT result in ABINIT's r²SCAN, shifted by a fit to the scale of our DFT code's r²SCAN. Only the shift depends on a structure that a learned potential relaxed."]}, "run_times": {"this_property": ["The learned potential PET-OMat, relaxations of a supercell with a vacancy (59 atoms, 1 defect position): 45 s on 16 vCPUs (AMD EPYC).", "Our DFT code, r²SCAN relaxation in a fixed cell, 3 runs (18 k-points): from 40 s (60 atoms, 4 steps) to 62 s (59 atoms, 6 steps) on 16 vCPUs (AMD EPYC), summing to 2.5 min.", "Our DFT code, r²SCAN single point, 7 runs: from 22 s (12 atoms, 800 k-points) to 2.6 min (59 atoms, 160 k-points) on 16 vCPUs (AMD EPYC), summing to 7.2 min.", "Our DFT code, r²SCAN single point (12 atoms, 90 k-points): 22 s on 4 vCPUs (AMD EPYC).", "Together these used 2.8 vCPU-hours.", "Its runs, timed or not, include those on the perfect crystal, but not any shared ones behind its element's energy."]}}